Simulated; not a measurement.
{"series": "A film of wurtzite AlN (0001), 8 cation planes thick, at the polar bulk's lattice, between two like electrodes, with 1 N added for each outermost cation at the top face", "what_changes": "both electrodes", "about": "These values are gathered from the members' own records, and the series may have further members that aren't given here. A pair of members is compared in the methods that have both. The methods disagree on it if two put it in opposite orders, each by more than any stated margin, and it's otherwise too close to tell if one is within that margin. Signs are counted likewise. A percentage is null where the mean size is within the margin. Agreement between methods doesn't show that they're right.", "quantities": [{"quantity": "the electron barrier at the top electrode, with the polarisation pointing towards it, with HSE06's band edges, in eV", "methods_and_checks": ["Each is a shorted, periodic stack at 0 K, relaxed in r²SCAN+rVV10 in VASP from one domain, with interfaces that the learned potential PET-MAD proposed. The other methods are single points on that structure. The electrodes are strained onto the film, by amounts and in cells that can differ between members. An alloy is one ordered arrangement. A stack with an electrode of pure Fe, Co or Ni has collinear spin, and any other has no spin, even if it's magnetic. A barrier is the distance from the Fermi level to the film's band edge, extrapolated to its outermost cations along the straight line of the electrostatic potential at its middle's atoms, whose slope is the field. In a polar (001) fluorite that line is fitted with a tail from each face, which falls to 31% a plane, so its field is the one that the middle would have without the faces' distortions. The values with HSE06's edges are r²SCAN+rVV10's, moved by HSE06's shift of the edge in the film's bulk, so for one bulk their changes are r²SCAN+rVV10's own. These ideal interfaces miss our marks against measured ones, which are rough, oxidised and full of defects. Our 52 barriers with HSE06's edges are a mean of 0.6 eV (28%) off, counting three that we couldn't calculate as wholly wrong, and their changes between electrodes 0.47 eV (94%), with 71% of signs right. In GaN the Fermi level always came out too near the valence band, by up to 1.2 eV. In our own tests, HSE06 in the whole stack differed from its edges alone by a mean of 0.15 eV, and by up to 0.7 (25%). An electrode twice as thick moved two stacks' barriers by up to 0.07 eV (3%), and Quantum ESPRESSO matched VASP's PBEsol barriers to a mean of 0.01 eV (under 1%). Faces of nearly the same energy can have very different barriers, and the search can miss a lower one. Between HfO₂, Hf₀.₅Zr₀.₅O₂ and ZrO₂ on one electrode, beyond the usual shift between those films, 30% of the barriers differed by over 0.25 eV (14% of their mean), and the worst by 2.5 eV, which can reverse the change on switching. So such a difference may come from the face that was found, and not from the film or electrode."], "members": [{"member": "Pt(111)", "note": "Its cell has 25 Å², with an electrode strained by up to 3%. It has doubts on a distorted electrode and the k-mesh.", "HSE06's edges on r²SCAN+rVV10's line-up": 2.39}, {"member": "Ru(0001)", "note": "Its cell has 25 Å², with an electrode strained by up to 1%. It has doubts on the k-mesh.", "HSE06's edges on r²SCAN+rVV10's line-up": 3.31}, {"member": "Ti-ended TiN(111)", "note": "Its cell has 25 Å², with an electrode strained by up to 4%. The film is reconstructed at the face that the polarisation points towards, which can move a barrier by several tenths of an eV. It has doubts on a distorted electrode and spin.", "HSE06's edges on r²SCAN+rVV10's line-up": 3.19}]}, {"quantity": "the electron barrier at the top electrode, with the polarisation pointing towards it, in eV", "methods_and_checks": ["Each is a shorted, periodic stack at 0 K, relaxed in r²SCAN+rVV10 in VASP from one domain, with interfaces that the learned potential PET-MAD proposed. The other methods are single points on that structure. The electrodes are strained onto the film, by amounts and in cells that can differ between members. An alloy is one ordered arrangement. A stack with an electrode of pure Fe, Co or Ni has collinear spin, and any other has no spin, even if it's magnetic. A barrier is the distance from the Fermi level to the film's band edge, extrapolated to its outermost cations along the straight line of the electrostatic potential at its middle's atoms, whose slope is the field. In a polar (001) fluorite that line is fitted with a tail from each face, which falls to 31% a plane, so its field is the one that the middle would have without the faces' distortions. These ideal interfaces miss our marks against measured ones, which are rough, oxidised and full of defects. Our 52 barriers with HSE06's edges are a mean of 0.6 eV (28%) off, counting three that we couldn't calculate as wholly wrong, and their changes between electrodes 0.47 eV (94%), with 71% of signs right. In GaN the Fermi level always came out too near the valence band, by up to 1.2 eV. In our own tests, HSE06 in the whole stack differed from its edges alone by a mean of 0.15 eV, and by up to 0.7 (25%). An electrode twice as thick moved two stacks' barriers by up to 0.07 eV (3%), and Quantum ESPRESSO matched VASP's PBEsol barriers to a mean of 0.01 eV (under 1%). Faces of nearly the same energy can have very different barriers, and the search can miss a lower one. Between HfO₂, Hf₀.₅Zr₀.₅O₂ and ZrO₂ on one electrode, beyond the usual shift between those films, 30% of the barriers differed by over 0.25 eV (14% of their mean), and the worst by 2.5 eV, which can reverse the change on switching. So such a difference may come from the face that was found, and not from the film or electrode."], "members": [{"member": "Pt(111)", "note": "Its cell has 25 Å², with an electrode strained by up to 3%. It has doubts on a distorted electrode and the k-mesh.", "r²SCAN+rVV10": 2.29, "PBEsol": 1.87, "LDA": 1.98, "RPBE": 1.91, "TASK": 3.11}, {"member": "Ru(0001)", "note": "Its cell has 25 Å², with an electrode strained by up to 1%. It has doubts on the k-mesh.", "r²SCAN+rVV10": 3.22, "PBEsol": 2.71, "LDA": 2.82, "RPBE": 2.79, "TASK": 4.13}, {"member": "Ti-ended TiN(111)", "note": "Its cell has 25 Å², with an electrode strained by up to 4%. The film is reconstructed at the face that the polarisation points towards, which can move a barrier by several tenths of an eV. It has doubts on a distorted electrode and spin.", "r²SCAN+rVV10": 3.1, "PBEsol": 2.71, "LDA": 2.84, "RPBE": 2.75, "TASK": 3.86}], "agreement": {"margin": 0.05, "all methods": {"on_each_member's_sign": {"agree": 3, "disagree": 0}, "on_each_pair's_order": {"agree": 2, "disagree": 0, "too_close_to_tell": 1}}, "PBEsol against r²SCAN+rVV10": {"on_each_member's_sign": {"agree": 3, "disagree": 0}, "on_each_pair's_order": {"agree": 2, "disagree": 0, "too_close_to_tell": 1}, "mean_difference": -0.44, "mean_absolute_difference_as_percent_of_the_mean_size": 15.3, "mean_absolute_difference_in_changes_between_members_as_percent_of_their_mean_size": 12.9}, "LDA against r²SCAN+rVV10": {"on_each_member's_sign": {"agree": 3, "disagree": 0}, "on_each_pair's_order": {"agree": 2, "disagree": 0, "too_close_to_tell": 1}, "mean_difference": -0.323, "mean_absolute_difference_as_percent_of_the_mean_size": 11.3, "mean_absolute_difference_in_changes_between_members_as_percent_of_their_mean_size": 15.1}, "RPBE against r²SCAN+rVV10": {"on_each_member's_sign": {"agree": 3, "disagree": 0}, "on_each_pair's_order": {"agree": 2, "disagree": 0, "too_close_to_tell": 1}, "mean_difference": -0.387, "mean_absolute_difference_as_percent_of_the_mean_size": 13.5, "mean_absolute_difference_in_changes_between_members_as_percent_of_their_mean_size": 8.6}, "TASK against r²SCAN+rVV10": {"on_each_member's_sign": {"agree": 3, "disagree": 0}, "on_each_pair's_order": {"agree": 3, "disagree": 0}, "mean_difference": 0.83, "mean_absolute_difference_as_percent_of_the_mean_size": 28.9, "mean_absolute_difference_in_changes_between_members_as_percent_of_their_mean_size": 16.1}}}, {"quantity": "the electron barrier at the top electrode, with the polarisation pointing away from it, with HSE06's band edges, in eV", "methods_and_checks": ["Each is a shorted, periodic stack at 0 K, relaxed in r²SCAN+rVV10 in VASP from one domain, with interfaces that the learned potential PET-MAD proposed. The other methods are single points on that structure. The electrodes are strained onto the film, by amounts and in cells that can differ between members. An alloy is one ordered arrangement. A stack with an electrode of pure Fe, Co or Ni has collinear spin, and any other has no spin, even if it's magnetic. A barrier is the distance from the Fermi level to the film's band edge, extrapolated to its outermost cations along the straight line of the electrostatic potential at its middle's atoms, whose slope is the field. In a polar (001) fluorite that line is fitted with a tail from each face, which falls to 31% a plane, so its field is the one that the middle would have without the faces' distortions. The values with HSE06's edges are r²SCAN+rVV10's, moved by HSE06's shift of the edge in the film's bulk, so for one bulk their changes are r²SCAN+rVV10's own. These ideal interfaces miss our marks against measured ones, which are rough, oxidised and full of defects. Our 52 barriers with HSE06's edges are a mean of 0.6 eV (28%) off, counting three that we couldn't calculate as wholly wrong, and their changes between electrodes 0.47 eV (94%), with 71% of signs right. In GaN the Fermi level always came out too near the valence band, by up to 1.2 eV. In our own tests, HSE06 in the whole stack differed from its edges alone by a mean of 0.15 eV, and by up to 0.7 (25%). An electrode twice as thick moved two stacks' barriers by up to 0.07 eV (3%), and Quantum ESPRESSO matched VASP's PBEsol barriers to a mean of 0.01 eV (under 1%). Faces of nearly the same energy can have very different barriers, and the search can miss a lower one. Between HfO₂, Hf₀.₅Zr₀.₅O₂ and ZrO₂ on one electrode, beyond the usual shift between those films, 30% of the barriers differed by over 0.25 eV (14% of their mean), and the worst by 2.5 eV, which can reverse the change on switching. So such a difference may come from the face that was found, and not from the film or electrode."], "members": [{"member": "Pt(111)", "note": "Its cell has 25 Å², with an electrode strained by up to 3%. It has doubts on a distorted electrode and the k-mesh.", "HSE06's edges on r²SCAN+rVV10's line-up": 4.13}, {"member": "Ru(0001)", "note": "Its cell has 25 Å², with an electrode strained by up to 1%. It has doubts on the k-mesh.", "HSE06's edges on r²SCAN+rVV10's line-up": 3.42}, {"member": "Ti-ended TiN(111)", "note": "Its cell has 25 Å², with an electrode strained by up to 4%. The film is reconstructed at the face that the polarisation points towards, which can move a barrier by several tenths of an eV. It has doubts on a distorted electrode and spin.", "HSE06's edges on r²SCAN+rVV10's line-up": 3.94}]}, {"quantity": "the electron barrier at the top electrode, with the polarisation pointing away from it, in eV", "methods_and_checks": ["Each is a shorted, periodic stack at 0 K, relaxed in r²SCAN+rVV10 in VASP from one domain, with interfaces that the learned potential PET-MAD proposed. The other methods are single points on that structure. The electrodes are strained onto the film, by amounts and in cells that can differ between members. An alloy is one ordered arrangement. A stack with an electrode of pure Fe, Co or Ni has collinear spin, and any other has no spin, even if it's magnetic. A barrier is the distance from the Fermi level to the film's band edge, extrapolated to its outermost cations along the straight line of the electrostatic potential at its middle's atoms, whose slope is the field. In a polar (001) fluorite that line is fitted with a tail from each face, which falls to 31% a plane, so its field is the one that the middle would have without the faces' distortions. These ideal interfaces miss our marks against measured ones, which are rough, oxidised and full of defects. Our 52 barriers with HSE06's edges are a mean of 0.6 eV (28%) off, counting three that we couldn't calculate as wholly wrong, and their changes between electrodes 0.47 eV (94%), with 71% of signs right. In GaN the Fermi level always came out too near the valence band, by up to 1.2 eV. In our own tests, HSE06 in the whole stack differed from its edges alone by a mean of 0.15 eV, and by up to 0.7 (25%). An electrode twice as thick moved two stacks' barriers by up to 0.07 eV (3%), and Quantum ESPRESSO matched VASP's PBEsol barriers to a mean of 0.01 eV (under 1%). Faces of nearly the same energy can have very different barriers, and the search can miss a lower one. Between HfO₂, Hf₀.₅Zr₀.₅O₂ and ZrO₂ on one electrode, beyond the usual shift between those films, 30% of the barriers differed by over 0.25 eV (14% of their mean), and the worst by 2.5 eV, which can reverse the change on switching. So such a difference may come from the face that was found, and not from the film or electrode."], "members": [{"member": "Pt(111)", "note": "Its cell has 25 Å², with an electrode strained by up to 3%. It has doubts on a distorted electrode and the k-mesh.", "r²SCAN+rVV10": 4.04, "PBEsol": 3.5, "LDA": 3.58, "RPBE": 3.59, "TASK": 4.99}, {"member": "Ru(0001)", "note": "Its cell has 25 Å², with an electrode strained by up to 1%. It has doubts on the k-mesh.", "r²SCAN+rVV10": 3.32, "PBEsol": 2.76, "LDA": 2.87, "RPBE": 2.85, "TASK": 4.21}, {"member": "Ti-ended TiN(111)", "note": "Its cell has 25 Å², with an electrode strained by up to 4%. The film is reconstructed at the face that the polarisation points towards, which can move a barrier by several tenths of an eV. It has doubts on a distorted electrode and spin.", "r²SCAN+rVV10": 3.84, "PBEsol": 3.35, "LDA": 3.49, "RPBE": 3.43, "TASK": 4.68}], "agreement": {"margin": 0.05, "all methods": {"on_each_member's_sign": {"agree": 3, "disagree": 0}, "on_each_pair's_order": {"agree": 3, "disagree": 0}}, "PBEsol against r²SCAN+rVV10": {"on_each_member's_sign": {"agree": 3, "disagree": 0}, "on_each_pair's_order": {"agree": 3, "disagree": 0}, "mean_difference": -0.53, "mean_absolute_difference_as_percent_of_the_mean_size": 14.2, "mean_absolute_difference_in_changes_between_members_as_percent_of_their_mean_size": 9.7}, "LDA against r²SCAN+rVV10": {"on_each_member's_sign": {"agree": 3, "disagree": 0}, "on_each_pair's_order": {"agree": 3, "disagree": 0}, "mean_difference": -0.42, "mean_absolute_difference_as_percent_of_the_mean_size": 11.2, "mean_absolute_difference_in_changes_between_members_as_percent_of_their_mean_size": 15.3}, "RPBE against r²SCAN+rVV10": {"on_each_member's_sign": {"agree": 3, "disagree": 0}, "on_each_pair's_order": {"agree": 3, "disagree": 0}, "mean_difference": -0.443, "mean_absolute_difference_as_percent_of_the_mean_size": 11.9, "mean_absolute_difference_in_changes_between_members_as_percent_of_their_mean_size": 8.3}, "TASK against r²SCAN+rVV10": {"on_each_member's_sign": {"agree": 3, "disagree": 0}, "on_each_pair's_order": {"agree": 3, "disagree": 0}, "mean_difference": 0.893, "mean_absolute_difference_as_percent_of_the_mean_size": 23.9, "mean_absolute_difference_in_changes_between_members_as_percent_of_their_mean_size": 15.3}}}, {"quantity": "the upward polarisation in the film's middle, as a share of the bulk's at the same strain, after relaxing from the upward state", "methods_and_checks": ["Each is a shorted, periodic stack at 0 K, relaxed in r²SCAN+rVV10 in VASP from one domain, with interfaces that the learned potential PET-MAD proposed. The other methods are single points on that structure. The electrodes are strained onto the film, by amounts and in cells that can differ between members. An alloy is one ordered arrangement. A stack with an electrode of pure Fe, Co or Ni has collinear spin, and any other has no spin, even if it's magnetic. The barriers' changes on switching also miss our mark. Eight are a mean of 0.7 eV (130%) from measured ones, which is worse than guessing no change. SrRuO₃'s screening length on BaTiO₃ is 2.1 and 3.4 times two measured ones. An electrode twice as thick moved two stacks' changes by 0.05 eV (14 and 10%). Faces of nearly the same energy can have very different barriers, and the search can miss a lower one. Between HfO₂, Hf₀.₅Zr₀.₅O₂ and ZrO₂ on one electrode, beyond the usual shift between those films, 30% of the barriers differed by over 0.25 eV (14% of their mean), and the worst by 2.5 eV, which can reverse the change on switching. So such a difference may come from the face that was found, and not from the film or electrode."], "members": [{"member": "Pt(111)", "note": "Its cell has 25 Å², with an electrode strained by up to 3%. It has doubts on a distorted electrode and the k-mesh.", "r²SCAN+rVV10": 0.98}, {"member": "Ru(0001)", "note": "Its cell has 25 Å², with an electrode strained by up to 1%. It has doubts on the k-mesh.", "r²SCAN+rVV10": 1.0}, {"member": "Ti-ended TiN(111)", "note": "Its cell has 25 Å², with an electrode strained by up to 4%. The film is reconstructed at the face that the polarisation points towards, which can move a barrier by several tenths of an eV. It has doubts on a distorted electrode and spin.", "r²SCAN+rVV10": 1.02}]}, {"quantity": "the downward polarisation in the film's middle, as a share of the bulk's at the same strain, after relaxing from the downward state", "methods_and_checks": ["Each is a shorted, periodic stack at 0 K, relaxed in r²SCAN+rVV10 in VASP from one domain, with interfaces that the learned potential PET-MAD proposed. The other methods are single points on that structure. The electrodes are strained onto the film, by amounts and in cells that can differ between members. An alloy is one ordered arrangement. A stack with an electrode of pure Fe, Co or Ni has collinear spin, and any other has no spin, even if it's magnetic. The barriers' changes on switching also miss our mark. Eight are a mean of 0.7 eV (130%) from measured ones, which is worse than guessing no change. SrRuO₃'s screening length on BaTiO₃ is 2.1 and 3.4 times two measured ones. An electrode twice as thick moved two stacks' changes by 0.05 eV (14 and 10%). Faces of nearly the same energy can have very different barriers, and the search can miss a lower one. Between HfO₂, Hf₀.₅Zr₀.₅O₂ and ZrO₂ on one electrode, beyond the usual shift between those films, 30% of the barriers differed by over 0.25 eV (14% of their mean), and the worst by 2.5 eV, which can reverse the change on switching. So such a difference may come from the face that was found, and not from the film or electrode."], "members": [{"member": "Pt(111)", "note": "Its cell has 25 Å², with an electrode strained by up to 3%. It has doubts on a distorted electrode and the k-mesh.", "r²SCAN+rVV10": 0.99}, {"member": "Ru(0001)", "note": "Its cell has 25 Å², with an electrode strained by up to 1%. It has doubts on the k-mesh.", "r²SCAN+rVV10": 1.0}, {"member": "Ti-ended TiN(111)", "note": "Its cell has 25 Å², with an electrode strained by up to 4%. The film is reconstructed at the face that the polarisation points towards, which can move a barrier by several tenths of an eV. It has doubts on a distorted electrode and spin.", "r²SCAN+rVV10": 0.97}]}, {"quantity": "the top electrode's electron barrier with the polarisation pointing away from it, less that with it pointing towards it, in eV", "methods_and_checks": ["Each is a shorted, periodic stack at 0 K, relaxed in r²SCAN+rVV10 in VASP from one domain, with interfaces that the learned potential PET-MAD proposed. The other methods are single points on that structure. The electrodes are strained onto the film, by amounts and in cells that can differ between members. An alloy is one ordered arrangement. A stack with an electrode of pure Fe, Co or Ni has collinear spin, and any other has no spin, even if it's magnetic. A barrier is the distance from the Fermi level to the film's band edge, extrapolated to its outermost cations along the straight line of the electrostatic potential at its middle's atoms, whose slope is the field. In a polar (001) fluorite that line is fitted with a tail from each face, which falls to 31% a plane, so its field is the one that the middle would have without the faces' distortions. A cubic electrode on a perovskite starts from one registry in both polarities, and otherwise each polarity has its own lowest interfaces. A change in their bonding can outweigh the imperfect screening, and reverse the sign. The barriers' changes on switching also miss our mark. Eight are a mean of 0.7 eV (130%) from measured ones, which is worse than guessing no change. SrRuO₃'s screening length on BaTiO₃ is 2.1 and 3.4 times two measured ones. An electrode twice as thick moved two stacks' changes by 0.05 eV (14 and 10%). Faces of nearly the same energy can have very different barriers, and the search can miss a lower one. Between HfO₂, Hf₀.₅Zr₀.₅O₂ and ZrO₂ on one electrode, beyond the usual shift between those films, 30% of the barriers differed by over 0.25 eV (14% of their mean), and the worst by 2.5 eV, which can reverse the change on switching. So such a difference may come from the face that was found, and not from the film or electrode."], "members": [{"member": "Pt(111)", "note": "Its cell has 25 Å², with an electrode strained by up to 3%. It has doubts on a distorted electrode and the k-mesh.", "r²SCAN+rVV10": 1.74, "PBEsol": 1.63, "LDA": 1.59, "RPBE": 1.68, "TASK": 1.88}, {"member": "Ru(0001)", "note": "Its cell has 25 Å², with an electrode strained by up to 1%. It has doubts on the k-mesh.", "r²SCAN+rVV10": 0.1, "PBEsol": 0.05, "LDA": 0.05, "RPBE": 0.06, "TASK": 0.08}, {"member": "Ti-ended TiN(111)", "note": "Its cell has 25 Å², with an electrode strained by up to 4%. The film is reconstructed at the face that the polarisation points towards, which can move a barrier by several tenths of an eV. It has doubts on a distorted electrode and spin.", "r²SCAN+rVV10": 0.75, "PBEsol": 0.64, "LDA": 0.65, "RPBE": 0.68, "TASK": 0.82}], "agreement": {"margin": 0.05, "all methods": {"on_each_member's_sign": {"agree": 2, "disagree": 0, "too_close_to_tell": 1}, "on_each_pair's_order": {"agree": 3, "disagree": 0}}, "PBEsol against r²SCAN+rVV10": {"on_each_member's_sign": {"agree": 2, "disagree": 0, "too_close_to_tell": 1}, "on_each_pair's_order": {"agree": 3, "disagree": 0}, "mean_difference": -0.09, "mean_absolute_difference_as_percent_of_the_mean_size": 10.4, "mean_absolute_difference_in_changes_between_members_as_percent_of_their_mean_size": 3.7}, "LDA against r²SCAN+rVV10": {"on_each_member's_sign": {"agree": 2, "disagree": 0, "too_close_to_tell": 1}, "on_each_pair's_order": {"agree": 3, "disagree": 0}, "mean_difference": -0.1, "mean_absolute_difference_as_percent_of_the_mean_size": 11.6, "mean_absolute_difference_in_changes_between_members_as_percent_of_their_mean_size": 6.1}, "RPBE against r²SCAN+rVV10": {"on_each_member's_sign": {"agree": 3, "disagree": 0}, "on_each_pair's_order": {"agree": 3, "disagree": 0}, "mean_difference": -0.0567, "mean_absolute_difference_as_percent_of_the_mean_size": 6.6, "mean_absolute_difference_in_changes_between_members_as_percent_of_their_mean_size": 1.8}, "TASK against r²SCAN+rVV10": {"on_each_member's_sign": {"agree": 3, "disagree": 0}, "on_each_pair's_order": {"agree": 3, "disagree": 0}, "mean_difference": 0.0633, "mean_absolute_difference_as_percent_of_the_mean_size": 8.9, "mean_absolute_difference_in_changes_between_members_as_percent_of_their_mean_size": 9.8}}}, {"quantity": "the top electrode's effective screening length, in Å", "methods_and_checks": ["Each is a shorted, periodic stack at 0 K, relaxed in r²SCAN+rVV10 in VASP from one domain, with interfaces that the learned potential PET-MAD proposed. The other methods are single points on that structure. The electrodes are strained onto the film, by amounts and in cells that can differ between members. An alloy is one ordered arrangement. A stack with an electrode of pure Fe, Co or Ni has collinear spin, and any other has no spin, even if it's magnetic. A barrier is the distance from the Fermi level to the film's band edge, extrapolated to its outermost cations along the straight line of the electrostatic potential at its middle's atoms, whose slope is the field. In a polar (001) fluorite that line is fitted with a tail from each face, which falls to 31% a plane, so its field is the one that the middle would have without the faces' distortions. The effective screening length is ε₀ times the barrier's change on switching, over the displacement field's. A cubic electrode on a perovskite starts from one registry in both polarities, and otherwise each polarity has its own lowest interfaces. A change in their bonding can outweigh the imperfect screening, and reverse the sign. The barriers' changes on switching also miss our mark. Eight are a mean of 0.7 eV (130%) from measured ones, which is worse than guessing no change. SrRuO₃'s screening length on BaTiO₃ is 2.1 and 3.4 times two measured ones. An electrode twice as thick moved two stacks' changes by 0.05 eV (14 and 10%). Faces of nearly the same energy can have very different barriers, and the search can miss a lower one. Between HfO₂, Hf₀.₅Zr₀.₅O₂ and ZrO₂ on one electrode, beyond the usual shift between those films, 30% of the barriers differed by over 0.25 eV (14% of their mean), and the worst by 2.5 eV, which can reverse the change on switching. So such a difference may come from the face that was found, and not from the film or electrode."], "members": [{"member": "Pt(111)", "note": "Its cell has 25 Å², with an electrode strained by up to 3%. It has doubts on a distorted electrode and the k-mesh.", "r²SCAN+rVV10": 0.059}, {"member": "Ru(0001)", "note": "Its cell has 25 Å², with an electrode strained by up to 1%. It has doubts on the k-mesh.", "r²SCAN+rVV10": 0.003}, {"member": "Ti-ended TiN(111)", "note": "Its cell has 25 Å², with an electrode strained by up to 4%. The film is reconstructed at the face that the polarisation points towards, which can move a barrier by several tenths of an eV. It has doubts on a distorted electrode and spin.", "r²SCAN+rVV10": 0.025}]}, {"quantity": "the built-in voltage, as the top's electron barrier less the bottom's at no displacement field, in V", "methods_and_checks": ["Each is a shorted, periodic stack at 0 K, relaxed in r²SCAN+rVV10 in VASP from one domain, with interfaces that the learned potential PET-MAD proposed. The other methods are single points on that structure. The electrodes are strained onto the film, by amounts and in cells that can differ between members. An alloy is one ordered arrangement. A stack with an electrode of pure Fe, Co or Ni has collinear spin, and any other has no spin, even if it's magnetic. A barrier is the distance from the Fermi level to the film's band edge, extrapolated to its outermost cations along the straight line of the electrostatic potential at its middle's atoms, whose slope is the field. In a polar (001) fluorite that line is fitted with a tail from each face, which falls to 31% a plane, so its field is the one that the middle would have without the faces' distortions. The four built-in voltages that we checked against measurements were a mean of 1.3 V (about 190%) off, and two had the wrong sign. Faces of nearly the same energy can have very different barriers, and the search can miss a lower one. Between HfO₂, Hf₀.₅Zr₀.₅O₂ and ZrO₂ on one electrode, beyond the usual shift between those films, 30% of the barriers differed by over 0.25 eV (14% of their mean), and the worst by 2.5 eV, which can reverse the change on switching. So such a difference may come from the face that was found, and not from the film or electrode."], "members": [{"member": "Pt(111)", "note": "Its cell has 25 Å², with an electrode strained by up to 3%. It has doubts on a distorted electrode and the k-mesh.", "r²SCAN+rVV10": -0.32, "PBEsol": -0.29, "LDA": -0.3, "RPBE": -0.29, "TASK": -0.35}, {"member": "Ru(0001)", "note": "Its cell has 25 Å², with an electrode strained by up to 1%. It has doubts on the k-mesh.", "r²SCAN+rVV10": 0.1, "PBEsol": 0.08, "LDA": 0.09, "RPBE": 0.08, "TASK": 0.15}, {"member": "Ti-ended TiN(111)", "note": "Its cell has 25 Å², with an electrode strained by up to 4%. The film is reconstructed at the face that the polarisation points towards, which can move a barrier by several tenths of an eV. It has doubts on a distorted electrode and spin.", "r²SCAN+rVV10": 1.06, "PBEsol": 0.99, "LDA": 1.01, "RPBE": 0.99, "TASK": 1.14}], "agreement": {"margin": 0.05, "all methods": {"on_each_member's_sign": {"agree": 3, "disagree": 0}, "on_each_pair's_order": {"agree": 3, "disagree": 0}}, "PBEsol against r²SCAN+rVV10": {"on_each_member's_sign": {"agree": 3, "disagree": 0}, "on_each_pair's_order": {"agree": 3, "disagree": 0}, "mean_difference": -0.02, "mean_absolute_difference_as_percent_of_the_mean_size": 8.1, "mean_absolute_difference_in_changes_between_members_as_percent_of_their_mean_size": 7.2}, "LDA against r²SCAN+rVV10": {"on_each_member's_sign": {"agree": 3, "disagree": 0}, "on_each_pair's_order": {"agree": 3, "disagree": 0}, "mean_difference": -0.0133, "mean_absolute_difference_as_percent_of_the_mean_size": 5.4, "mean_absolute_difference_in_changes_between_members_as_percent_of_their_mean_size": 5.1}, "RPBE against r²SCAN+rVV10": {"on_each_member's_sign": {"agree": 3, "disagree": 0}, "on_each_pair's_order": {"agree": 3, "disagree": 0}, "mean_difference": -0.02, "mean_absolute_difference_as_percent_of_the_mean_size": 8.1, "mean_absolute_difference_in_changes_between_members_as_percent_of_their_mean_size": 7.2}, "TASK against r²SCAN+rVV10": {"on_each_member's_sign": {"agree": 3, "disagree": 0}, "on_each_pair's_order": {"agree": 3, "disagree": 0}, "mean_difference": 0.0333, "mean_absolute_difference_as_percent_of_the_mean_size": 10.8, "mean_absolute_difference_in_changes_between_members_as_percent_of_their_mean_size": 8.0}}}, {"quantity": "the energy polarised upwards less downwards, in J/m²", "methods_and_checks": ["Each is a shorted, periodic stack at 0 K, relaxed in r²SCAN+rVV10 in VASP from one domain, with interfaces that the learned potential PET-MAD proposed. The other methods are single points on that structure. The electrodes are strained onto the film, by amounts and in cells that can differ between members. An alloy is one ordered arrangement. A stack with an electrode of pure Fe, Co or Ni has collinear spin, and any other has no spin, even if it's magnetic. These energies have no measured values to be checked against. Faces of nearly the same energy can have very different barriers, and the search can miss a lower one. Between HfO₂, Hf₀.₅Zr₀.₅O₂ and ZrO₂ on one electrode, beyond the usual shift between those films, 30% of the barriers differed by over 0.25 eV (14% of their mean), and the worst by 2.5 eV, which can reverse the change on switching. So such a difference may come from the face that was found, and not from the film or electrode."], "members": [{"member": "Pt(111)", "note": "Its cell has 25 Å², with an electrode strained by up to 3%. It has doubts on a distorted electrode and the k-mesh.", "r²SCAN+rVV10": -0.84, "PBEsol": -0.66, "LDA": -1.12, "RPBE": 0.45}, {"member": "Ru(0001)", "note": "Its cell has 25 Å², with an electrode strained by up to 1%. It has doubts on the k-mesh.", "r²SCAN+rVV10": -3.39, "PBEsol": -2.98, "LDA": -3.03, "RPBE": -2.92}, {"member": "Ti-ended TiN(111)", "note": "Its cell has 25 Å², with an electrode strained by up to 4%. The film is reconstructed at the face that the polarisation points towards, which can move a barrier by several tenths of an eV. It has doubts on a distorted electrode and spin.", "r²SCAN+rVV10": -4.13, "PBEsol": -4.4, "LDA": -4.8, "RPBE": -3.51}], "agreement": {"margin": 0.03, "all methods": {"on_each_member's_sign": {"agree": 2, "disagree": 1}, "on_each_pair's_order": {"agree": 3, "disagree": 0}}, "PBEsol against r²SCAN+rVV10": {"on_each_member's_sign": {"agree": 3, "disagree": 0}, "on_each_pair's_order": {"agree": 3, "disagree": 0}, "mean_difference": 0.107, "mean_absolute_difference_as_percent_of_the_mean_size": 10.3, "mean_absolute_difference_in_changes_between_members_as_percent_of_their_mean_size": 20.7}, "LDA against r²SCAN+rVV10": {"on_each_member's_sign": {"agree": 3, "disagree": 0}, "on_each_pair's_order": {"agree": 3, "disagree": 0}, "mean_difference": -0.197, "mean_absolute_difference_as_percent_of_the_mean_size": 15.7, "mean_absolute_difference_in_changes_between_members_as_percent_of_their_mean_size": 31.3}, "RPBE against r²SCAN+rVV10": {"on_each_member's_sign": {"agree": 2, "disagree": 1}, "on_each_pair's_order": {"agree": 3, "disagree": 0}, "mean_difference": 0.793, "mean_absolute_difference_as_percent_of_the_mean_size": 28.5, "mean_absolute_difference_in_changes_between_members_as_percent_of_their_mean_size": 24.9}}}, {"quantity": "the energy of the change, with the film polarised upwards, in eV for each atom or OH added, removed or replaced, against the gases' molecules", "methods_and_checks": ["Each is a shorted, periodic stack at 0 K, relaxed in r²SCAN+rVV10 in VASP from one domain, with interfaces that the learned potential PET-MAD proposed. The other methods are single points on that structure. The electrodes are strained onto the film, by amounts and in cells that can differ between members. An alloy is one ordered arrangement. A stack with an electrode of pure Fe, Co or Ni has collinear spin, and any other has no spin, even if it's magnetic. These energies have no measured values to be checked against. Faces of nearly the same energy can have very different barriers, and the search can miss a lower one. Between HfO₂, Hf₀.₅Zr₀.₅O₂ and ZrO₂ on one electrode, beyond the usual shift between those films, 30% of the barriers differed by over 0.25 eV (14% of their mean), and the worst by 2.5 eV, which can reverse the change on switching. So such a difference may come from the face that was found, and not from the film or electrode."], "members": [{"member": "Pt(111)", "note": "Its cell has 25 Å², with an electrode strained by up to 3%. It has doubts on a distorted electrode and the k-mesh.", "r²SCAN+rVV10": 1.05, "PBEsol": 0.97, "LDA": 0.6, "RPBE": 1.6}, {"member": "Ru(0001)", "note": "Its cell has 25 Å², with an electrode strained by up to 1%. It has doubts on the k-mesh.", "r²SCAN+rVV10": -0.97, "PBEsol": -0.94, "LDA": -1.33, "RPBE": -0.24}, {"member": "Ti-ended TiN(111)", "note": "Its cell has 25 Å², with an electrode strained by up to 4%. The film is reconstructed at the face that the polarisation points towards, which can move a barrier by several tenths of an eV. It has doubts on a distorted electrode and spin.", "r²SCAN+rVV10": -3.03, "PBEsol": -2.56, "LDA": -2.94, "RPBE": -2.07}], "agreement": {"margin": 0.05, "all methods": {"on_each_member's_sign": {"agree": 3, "disagree": 0}, "on_each_pair's_order": {"agree": 3, "disagree": 0}}, "PBEsol against r²SCAN+rVV10": {"on_each_member's_sign": {"agree": 3, "disagree": 0}, "on_each_pair's_order": {"agree": 3, "disagree": 0}, "mean_difference": 0.14, "mean_absolute_difference_as_percent_of_the_mean_size": 11.5, "mean_absolute_difference_in_changes_between_members_as_percent_of_their_mean_size": 13.5}, "LDA against r²SCAN+rVV10": {"on_each_member's_sign": {"agree": 3, "disagree": 0}, "on_each_pair's_order": {"agree": 3, "disagree": 0}, "mean_difference": -0.24, "mean_absolute_difference_as_percent_of_the_mean_size": 17.8, "mean_absolute_difference_in_changes_between_members_as_percent_of_their_mean_size": 13.2}, "RPBE against r²SCAN+rVV10": {"on_each_member's_sign": {"agree": 3, "disagree": 0}, "on_each_pair's_order": {"agree": 3, "disagree": 0}, "mean_difference": 0.747, "mean_absolute_difference_as_percent_of_the_mean_size": 44.4, "mean_absolute_difference_in_changes_between_members_as_percent_of_their_mean_size": 10.0}}}, {"quantity": "the energy of the change, with the film polarised downwards, in eV for each atom or OH added, removed or replaced, against the gases' molecules", "methods_and_checks": ["Each is a shorted, periodic stack at 0 K, relaxed in r²SCAN+rVV10 in VASP from one domain, with interfaces that the learned potential PET-MAD proposed. The other methods are single points on that structure. The electrodes are strained onto the film, by amounts and in cells that can differ between members. An alloy is one ordered arrangement. A stack with an electrode of pure Fe, Co or Ni has collinear spin, and any other has no spin, even if it's magnetic. These energies have no measured values to be checked against. Faces of nearly the same energy can have very different barriers, and the search can miss a lower one. Between HfO₂, Hf₀.₅Zr₀.₅O₂ and ZrO₂ on one electrode, beyond the usual shift between those films, 30% of the barriers differed by over 0.25 eV (14% of their mean), and the worst by 2.5 eV, which can reverse the change on switching. So such a difference may come from the face that was found, and not from the film or electrode."], "members": [{"member": "Pt(111)", "note": "Its cell has 25 Å², with an electrode strained by up to 3%. It has doubts on a distorted electrode and the k-mesh.", "r²SCAN+rVV10": 1.49, "PBEsol": 1.31, "LDA": 1.18, "RPBE": 1.37}, {"member": "Ru(0001)", "note": "Its cell has 25 Å², with an electrode strained by up to 1%. It has doubts on the k-mesh.", "r²SCAN+rVV10": 0.79, "PBEsol": 0.61, "LDA": 0.25, "RPBE": 1.28}, {"member": "Ti-ended TiN(111)", "note": "Its cell has 25 Å², with an electrode strained by up to 4%. The film is reconstructed at the face that the polarisation points towards, which can move a barrier by several tenths of an eV. It has doubts on a distorted electrode and spin.", "r²SCAN+rVV10": -0.88, "PBEsol": -0.28, "LDA": -0.45, "RPBE": -0.25}], "agreement": {"margin": 0.05, "all methods": {"on_each_member's_sign": {"agree": 3, "disagree": 0}, "on_each_pair's_order": {"agree": 3, "disagree": 0}}, "PBEsol against r²SCAN+rVV10": {"on_each_member's_sign": {"agree": 3, "disagree": 0}, "on_each_pair's_order": {"agree": 3, "disagree": 0}, "mean_difference": 0.08, "mean_absolute_difference_as_percent_of_the_mean_size": 30.4, "mean_absolute_difference_in_changes_between_members_as_percent_of_their_mean_size": 32.9}, "LDA against r²SCAN+rVV10": {"on_each_member's_sign": {"agree": 3, "disagree": 0}, "on_each_pair's_order": {"agree": 3, "disagree": 0}, "mean_difference": -0.14, "mean_absolute_difference_as_percent_of_the_mean_size": 40.5, "mean_absolute_difference_in_changes_between_members_as_percent_of_their_mean_size": 40.9}, "RPBE against r²SCAN+rVV10": {"on_each_member's_sign": {"agree": 3, "disagree": 0}, "on_each_pair's_order": {"agree": 3, "disagree": 0}, "mean_difference": 0.333, "mean_absolute_difference_as_percent_of_the_mean_size": 39.2, "mean_absolute_difference_in_changes_between_members_as_percent_of_their_mean_size": 31.6}}}]}